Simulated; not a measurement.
{"material": "ZrSe₂ on Mo₀.₂₅W₀.₇₅Te₂", "family": "stacked monolayers of transition-metal dichalcogenides", "design": {"first": "Mo0.25W0.75Te2", "second": "ZrSe2"}, "what": "The band offsets of one monolayer on another. The barrier for an electron is the second sheet's conduction edge less the first's, and for a hole the first's valence edge less the second's. Where a sheet's two faces are of different elements, the one named last faces the other sheet. A polar sheet's free structure may be given either way up. No sheet's stability was tested. Structures are Cartesian, in Å.", "method": "Each free sheet is relaxed in r²SCAN+rVV10 within its structure type, after a rough relaxation in PBEsol. Its band edges against the vacuum are HSE06's, with r²SCAN's shift by spin–orbit coupling. A slightly strained common cell, relaxed in r²SCAN+rVV10, adds the dipole that joining makes. It stands for a twisted or incommensurate stack, on which the spacing and binding depend. The sheets' mixing of states and screening of each other are left out, as are excitons, and an alloy is one ordered cell. All is in VASP, without spin polarisation.", "check_against_measurements": {"summary": "Five measured barriers for electrons, all between dichalcogenides of Mo, W or Pt, were missed by 0.07 eV on average, and the difference between two that share a sheet by 0.13 eV, against 0.29 for predicting no change. Three are differences of excitons' energies that neglect their binding, so are probably too small (Baranowski 2017, Catanzaro 2023, Zhao 2024), one is converted from a valence offset (Li 2021, with Goryca 2019's gaps), and the only one from tunnelling spectra was missed by 0.26 eV (Zhang 2025). No polar sheet, no sheet of Zr, Hf or Pd, and no gap or binding energy was checked.", "properties": {"barrier for electrons": {"bar": "missed, with only five measured junctions and four independent changes, where it asks for six of each (their error in a change was 0.13 eV, against 0.29 for predicting none)", "least_change_taken_as_resolved": "0.3 eV"}}, "failed": {"barrier for holes": "an error in a change of 1.12 eV, against a bar of 0.35 and 1.07 for predicting no change, mostly through three doubtful measurements among nine"}}, "caution": "Some of these results are doubtful; see the notes after them.", "first": {"name": "Mo0.25W0.75Te2", "formula": "MoW3Te8", "structure_type": "trigonal prisms, with the metals ordered in a 2×2 cell", "edges_against_the_facing_vacuum_eV": {"r2SCAN": {"valence": -4.885, "conduction": -3.723}, "HSE06": {"valence": -5.062, "conduction": -3.582}, "HSE06_with_spin_orbit_shift": {"valence": -4.825, "conduction": -3.601}}, "edges_in_this_cell's_zone": ["K", "K"], "gap_eV": 1.223, "least_direct_gap_eV": 1.223, "vacuum_rise_from_far_to_facing_side_eV": -0.0, "before_relaxing": {"symbols": ["Te", "Mo", "Te", "Te", "W", "Te", "Te", "W", "Te", "Te", "W", "Te"], "cell": [[7.1788, 0.0, 0.0], [-3.5894, 6.217023, 0.0], [0.0, 0.0, 17.58497]], "positions": [[0.0, 2.072341, 7.0], [0.0, 0.0, 8.792485], [0.0, 2.072341, 10.58497], [-1.7947, 5.180853, 7.0], [-1.7947, 3.108512, 8.792485], [-1.7947, 5.180853, 10.58497], [3.5894, 2.072341, 7.0], [3.5894, 0.0, 8.792485], [3.5894, 2.072341, 10.58497], [1.7947, 5.180853, 7.0], [1.7947, 3.108512, 8.792485], [1.7947, 5.180853, 10.58497]]}, "relaxed": {"symbols": ["Te", "Mo", "Te", "Te", "W", "Te", "Te", "W", "Te", "Te", "W", "Te"], "cell": [[7.085691, 0.0, 0.0], [-3.542846, 6.136389, 0.0], [0.0, 0.0, 17.596653]], "positions": [[-0.0, 2.044153, 7.0], [-0.0, 0.0, 8.798326], [-0.0, 2.044153, 10.596653], [-1.772557, 5.114312, 7.0], [-1.767593, 3.070406, 8.798326], [-1.772557, 5.114312, 10.596653], [3.542846, 2.045463, 7.002985], [-0.0, 6.131966, 8.798326], [3.542846, 2.045463, 10.593668], [1.772557, 5.114312, 7.0], [1.767593, 3.070406, 8.798326], [1.772557, 5.114312, 10.596653]]}}, "second": {"name": "ZrSe2", "formula": "ZrSe2", "structure_type": "octahedra, like CdI₂", "edges_against_the_facing_vacuum_eV": {"r2SCAN": {"valence": -5.984, "conduction": -5.126}, "HSE06": {"valence": -6.212, "conduction": -4.981}, "HSE06_with_spin_orbit_shift": {"valence": -6.053, "conduction": -4.978}}, "edges_in_this_cell's_zone": ["Γ", "M"], "gap_eV": 1.075, "least_direct_gap_eV": 1.757, "vacuum_rise_from_far_to_facing_side_eV": -0.0, "before_relaxing": {"symbols": ["Se", "Zr", "Se"], "cell": [[3.8896, 0.0, 0.0], [-1.9448, 3.368492, 0.0], [0.0, 0.0, 17.069465]], "positions": [[0.0, 2.245662, 7.0], [0.0, 0.0, 8.534733], [1.9448, 1.122831, 10.069465]]}, "relaxed": {"symbols": ["Se", "Zr", "Se"], "cell": [[3.796468, 0.0, 0.0], [-1.898234, 3.287837, 0.0], [0.0, 0.0, 17.132523]], "positions": [[-0.0, 2.191892, 7.0], [-0.0, 0.0, 8.566262], [1.898234, 1.095946, 10.132523]]}}, "alignment": "type II or III, which this method doesn't settle. In the free sheets the conduction edge of ZrSe₂ is 0.15 eV below the valence edge of Mo₀.₂₅W₀.₇₅Te₂, and with the dipole it is 0.07 eV above", "barriers_from_first_into_second_eV": {"electron": -1.155, "hole": 1.007}, "stack": {"principal_strains": [[-0.0169, -0.0169], [0.0178, 0.0178]], "spacing_A": 3.609, "rigid_binding_meV_per_A2": 15.82, "rise_of_second_sheet_by_the_dipole_eV": 0.221, "before_relaxing": {"symbols": ["Te", "Mo", "Te", "Te", "W", "Te", "Te", "W", "Te", "Te", "W", "Te", "Te", "Mo", "Te", "Te", "W", "Te", "Te", "W", "Te", "Te", "W", "Te", "Te", "Mo", "Te", "Te", "W", "Te", "Te", "W", "Te", "Te", "W", "Te", "Te", "Mo", "Te", "Te", "W", "Te", "Te", "W", "Te", "Te", "W", "Te", "Se", "Zr", "Se", "Se", "Zr", "Se", "Se", "Zr", "Se", "Se", "Zr", "Se", "Se", "Zr", "Se", "Se", "Zr", "Se", "Se", "Zr", "Se", "Se", "Zr", "Se", "Se", "Zr", "Se", "Se", "Zr", "Se", "Se", "Zr", "Se", "Se", "Zr", "Se", "Se", "Zr", "Se"], "cell": [[13.931964, 0.0, 0.0], [-6.965983, 12.065435, 0.0], [0.0, 0.0, 24.158176]], "positions": [[-0.0, 2.009618, 7.0], [0.0, 0.0, 8.798326], [-0.0, 2.009618, 10.596653], [-1.742611, 5.027908, 7.0], [-1.737731, 3.018533, 8.798326], [-1.742611, 5.027908, 10.596653], [3.482992, 2.010906, 7.002985], [-0.0, 6.028369, 8.798326], [3.482992, 2.010906, 10.593668], [1.742611, 5.027908, 7.0], [1.73773, 3.018533, 8.798326], [1.742611, 5.027908, 10.596653], [-3.482992, 8.042335, 7.0], [-3.482992, 6.032717, 8.798326], [-3.482992, 8.042335, 10.596653], [-5.225602, 11.060625, 7.0], [-5.220722, 9.05125, 8.798326], [-5.225602, 11.060625, 10.596653], [-0.0, 8.043623, 7.002985], [-3.482992, 12.061086, 8.798326], [-0.0, 8.043623, 10.593668], [-1.740381, 11.060625, 7.0], [-1.745261, 9.05125, 8.798326], [-1.740381, 11.060625, 10.596653], [6.965982, 2.009618, 7.0], [6.965982, 0.0, 8.798326], [6.965982, 2.009618, 10.596653], [5.223372, 5.027908, 7.0], [5.228252, 3.018533, 8.798326], [5.223372, 5.027908, 10.596653], [10.448974, 2.010906, 7.002985], [6.965982, 6.028369, 8.798326], [10.448974, 2.010906, 10.593668], [8.708593, 5.027908, 7.0], [8.703713, 3.018533, 8.798326], [8.708593, 5.027908, 10.596653], [3.482991, 8.042335, 7.0], [3.482991, 6.032717, 8.798326], [3.482991, 8.042335, 10.596653], [1.74038, 11.060625, 7.0], [1.74526, 9.05125, 8.798326], [1.74038, 11.060625, 10.596653], [6.965982, 8.043623, 7.002985], [3.48299, 12.061086, 8.798326], [6.965982, 8.043623, 10.593668], [5.225601, 11.060625, 7.0], [5.220721, 9.05125, 8.798326], [5.225601, 11.060625, 10.596653], [7.811826, 6.357402, 17.158176], [8.347671, 8.522993, 15.591914], [6.204292, 7.904253, 14.025653], [8.883516, 2.64496, 17.158176], [9.419361, 4.810552, 15.591914], [7.275982, 4.191811, 14.025653], [2.989223, 10.997953, 17.158176], [10.491051, 1.09811, 15.591914], [8.347672, 0.47937, 14.025653], [4.060913, 7.285512, 17.158176], [4.596757, 9.451103, 15.591914], [2.453378, 8.832363, 14.025653], [5.132603, 3.573071, 17.158176], [5.668447, 5.738662, 15.591914], [3.525068, 5.119922, 14.025653], [-0.761691, 11.926064, 17.158176], [6.740137, 2.026221, 15.591914], [4.596758, 1.40748, 14.025653], [0.309999, 8.213622, 17.158176], [0.845844, 10.379214, 15.591914], [-1.297535, 9.760473, 14.025653], [1.381689, 4.501181, 17.158176], [1.917534, 6.666772, 15.591914], [-0.225845, 6.048032, 14.025653], [2.453379, 0.78874, 17.158176], [2.989224, 2.954331, 15.591914], [0.845845, 2.33559, 14.025653], [-3.440914, 9.141733, 17.158176], [-2.90507, 11.307324, 15.591914], [-5.048449, 10.688584, 14.025653], [-2.369225, 5.429291, 17.158176], [-1.83338, 7.594883, 15.591914], [9.955205, 6.976142, 14.025653], [12.63443, 1.71685, 17.158176], [-0.76169, 3.882441, 15.591914], [11.026895, 3.263701, 14.025653], [6.740136, 10.069843, 17.158176], [0.31, 0.17, 15.591914], [5.132602, 11.616694, 14.025653]]}, "relaxed": {"symbols": ["Te", "Mo", "Te", "Te", "W", "Te", "Te", "W", "Te", "Te", "W", "Te", "Te", "Mo", "Te", "Te", "W", "Te", "Te", "W", "Te", "Te", "W", "Te", "Te", "Mo", "Te", "Te", "W", "Te", "Te", "W", "Te", "Te", "W", "Te", "Te", "Mo", "Te", "Te", "W", "Te", "Te", "W", "Te", "Te", "W", "Te", "Se", "Zr", "Se", "Se", "Zr", "Se", "Se", "Zr", "Se", "Se", "Zr", "Se", "Se", "Zr", "Se", "Se", "Zr", "Se", "Se", "Zr", "Se", "Se", "Zr", "Se", "Se", "Zr", "Se", "Se", "Zr", "Se", "Se", "Zr", "Se", "Se", "Zr", "Se", "Se", "Zr", "Se"], "cell": [[13.931964, 0.0, 0.0], [-6.965983, 12.065435, 0.0], [0.0, 0.0, 24.331085]], "positions": [[-0.00184, 2.009799, 7.002321], [-0.002394, 0.000572, 8.818255], [-0.007974, 2.00581, 10.642655], [-1.744471, 5.030167, 7.006017], [-1.742078, 3.019686, 8.82534], [-1.74637, 5.029481, 10.656238], [3.482777, 2.012967, 7.0066], [-0.001126, 6.028992, 8.829601], [3.476892, 2.013826, 10.644695], [1.743205, 5.029769, 7.006187], [1.734593, 3.01944, 8.825017], [1.740036, 5.02699, 10.656651], [-3.480216, 8.040441, 7.003808], [10.449502, 6.034755, 8.828708], [-3.479641, 8.048665, 10.648215], [-5.226342, 11.062734, 7.0], [-5.218074, 9.052519, 8.819604], [-5.228862, 11.06594, 10.633772], [0.000625, 8.043149, 7.009338], [-3.48181, 12.06427, 8.822137], [0.00171, 8.044637, 10.654283], [-1.737008, 11.06236, 7.004318], [-1.742158, 9.054013, 8.82673], [-1.739955, 11.066833, 10.650597], [6.965935, 2.007852, 7.005764], [6.967413, 0.001077, 8.829109], [6.965043, 2.008606, 10.655574], [5.22151, 5.028138, 7.005233], [5.228194, 3.018525, 8.827515], [5.224653, 5.028246, 10.653923], [10.447364, 2.011181, 7.006958], [6.967562, 6.0265, 8.825136], [10.4464, 2.006029, 10.646341], [8.711339, 5.028527, 7.00519], [8.702736, 3.018678, 8.827855], [8.712945, 5.030559, 10.653459], [3.481846, 8.037933, 7.004393], [3.483134, 6.029197, 8.829273], [3.488148, 8.03555, 10.650518], [1.737612, 11.060201, 7.005014], [1.746553, 9.0489, 8.827749], [1.741237, 11.056462, 10.652662], [6.967091, 8.041817, 7.004209], [3.481291, 12.059524, 8.823314], [6.972798, 8.04462, 10.635939], [5.225596, 11.060416, 7.000605], [5.221743, 9.047152, 8.820574], [5.227952, 11.055272, 10.635957], [7.810748, 6.356501, 17.330909], [8.347947, 8.522733, 15.795477], [6.196998, 7.90393, 14.264447], [8.883503, 2.644714, 17.330763], [9.419606, 4.810283, 15.795773], [7.274442, 4.190947, 14.252821], [2.986158, 10.997783, 17.330764], [10.490896, 1.098446, 15.797764], [8.349169, 0.48305, 14.253894], [4.058444, 7.287055, 17.330878], [4.596402, 9.450991, 15.797014], [2.447525, 8.837982, 14.254111], [5.132772, 3.57328, 17.329918], [5.668268, 5.738122, 15.795178], [3.524932, 5.122088, 14.25238], [-0.760864, 11.924943, 17.330902], [6.740928, 2.025538, 15.794931], [4.602472, 1.403342, 14.25682], [0.309914, 8.212891, 17.329964], [0.846658, 10.379531, 15.794406], [-1.299252, 9.754113, 14.253915], [1.383845, 4.504048, 17.330112], [1.917527, 6.667351, 15.791512], [-0.224116, 6.047909, 14.248907], [2.453468, 0.790306, 17.330253], [2.98916, 2.954583, 15.795699], [0.852424, 2.338587, 14.261345], [-3.43926, 9.139144, 17.330966], [-2.903549, 11.306382, 15.796333], [-5.046228, 10.683603, 14.269162], [-2.366725, 5.428132, 17.330735], [-1.831793, 7.594509, 15.792161], [-3.979894, 6.969036, 14.257219], [12.6344, 1.717718, 17.331085], [-0.762903, 3.882668, 15.794913], [11.029771, 3.267261, 14.255685], [6.739398, 10.070013, 17.330755], [0.309566, 0.170543, 15.793261], [5.131473, 11.622077, 14.267534]]}}, "notes_on_the_results": {"known_limit": "The telluride alloy of Mo and W is in its prismatic form. Grown crystals with over about 8% of W are distorted semimetals instead (Rhodes et al., arXiv:1610.02480).", "warnings": ["Whatever its alignment is said to be, the junction has next to no gap, by HSE06's or r²SCAN's edges or at the k-points of the strained stack. Electrons can then cross between the sheets, which the stack's coarse k-mesh counts badly, so the dipole, the barriers and the type of alignment are unreliable."]}, "run_times": ["r²SCAN+rVV10 relaxation of a free sheet in VASP, on 5×5 k-points (12 atoms): 1,601 s on 16 vCPUs (AMD EPYC).", "r²SCAN and HSE06 bands of a free sheet in VASP, on 6×6 k-points (12 atoms): 385 s on 60 vCPUs (Intel Xeon).", "r²SCAN bands of a free sheet with spin–orbit coupling in VASP, on 6×6 k-points (12 atoms): 180 s on 60 vCPUs (Intel Xeon).", "r²SCAN+rVV10 relaxation of a free sheet in VASP, on 8×8 k-points (3 atoms): 303 s on 16 vCPUs (Intel Xeon).", "r²SCAN and HSE06 bands of a free sheet in VASP, on 12×12 k-points (3 atoms): 206 s on 16 vCPUs (AMD EPYC).", "r²SCAN bands of a free sheet with spin–orbit coupling in VASP, on 24×24 k-points (3 atoms): 168 s on 16 vCPUs (AMD EPYC).", "r²SCAN+rVV10 search for the stack's spacing in VASP, on 2×2 k-points (87 atoms): 2,397 s on 60 vCPUs (Intel Xeon).", "r²SCAN+rVV10 relaxation of the stack in VASP, on 2×2 k-points (87 atoms): 1,921 s on 60 vCPUs (Intel Xeon).", "r²SCAN+rVV10 energy and dipole of the stack in VASP, on 2×2 k-points (87 atoms): 803 s on 60 vCPUs (Intel Xeon).", "r²SCAN+rVV10 energy and dipole of the stack's lower sheet in VASP, on 2×2 k-points (48 atoms): 980 s on 60 vCPUs (Intel Xeon).", "r²SCAN+rVV10 energy and dipole of the stack's upper sheet in VASP, on 2×2 k-points (39 atoms): 657 s on 60 vCPUs (Intel Xeon)."]}